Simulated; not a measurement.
{"title": "A matched pair for the selective deposition of Al: AlHMe₂, with SiMe₃(NMe₂) as the inhibitor, on Ru(0001) and on SiO₂", "precursor": "AlHMe₂ [hydridodimethylaluminium]", "inhibitor": "SiMe₃(NMe₂) [(dimethylamino)trimethylsilane]", "co-reactant": "H₂ [hydrogen]", "series": ["Selective deposition: each precursor, after SiMe₃(NMe₂) [(dimethylamino)trimethylsilane], on two surfaces. The first is bare Ru(0001), and the second is amorphous SiO₂ with 4.1 OH per nm²"], "method": "Plane-wave PAW DFT, on periodic slabs. Learned potentials quenched any glass and proposed the poses and paths, and r²SCAN+rVV10 refined the lowest, so it gives the structures, bond lengths and charges. The other functionals' energies are single points on those structures, with hybrids only where the slab has a gap. A lower pose or path may exist, and only a few sorts of first reaction were searched. On a layer those were up to three sorts at what is left of the surface, and one attack on the inhibitor.", "known_errors": "Such calculations failed our test of whether they predict a measured selectivity. A kinetic rule, which we fixed beforehand, turned their energies into a call of growth on one surface, on the other, or with no selectivity. It was right for 22 of 50 published cases (44%), where always saying “no selectivity” is right for 25. Of the 25 selective cases it got 6 and had 3 backwards, and it called 9 of the other 25 selective. Where all the functionals agreed it was right for 19 of 38. On 24 further cases it got 11, as does that same guess. This tests the slabs, the energies and that rule together, and says nothing of any one energy's accuracy. The simpler comparisons of rates that are given here weren't tested themselves, and neither they nor the methods' agreement should be read as a forecast of whether or where a film grows. Each surface is one small, ideal patch, which is taken to stay as it is. A rate is that of the most reactive site that was found, however scarce, so a face with few such sites can seem as reactive as one with many. Steps, grain boundaries, dirt, later reactions, the precursor's decomposition in the gas and the growth of nuclei are left out, so a ratio of first steps' rates isn't a film's selectivity. This method's transition states missed our check against measurements: r²SCAN+rVV10 put 18 of 19, mostly of small molecules on silicon and metals, lower against the gas than experiments do, and was off by 0.38 eV on average (76% of their mean size, or 3.7 decades in a rate at 250 °C), and rev-vdW-DF2 by 0.30 eV (59%). A second check judged r²SCAN+rVV10's mean errors by pass marks that we fixed beforehand. Its measurements are mostly of small molecules, and its desorptions mostly of weakly bound ones, near 200 K. The 55 free-energy barriers to desorption from metals were 22% off, mostly too high, which passes, but is no better than guessing one value for all (rev-vdW-DF2 was 30% off, mostly too low, and misses). Without Au and Ag r²SCAN+rVV10's error is 32%, which would miss. The 31 on bare oxides and graphite were 18% off, which passes (rev-vdW-DF2 was 29% off, and misses). The 20 prefactors of desorption were 1.5 decades off, mostly too high, which only just passes, but is no better than guessing one value for all. The 16 free-energy barriers to a first reaction on metals were 26% off, mostly too low, which misses (rev-vdW-DF2 was 26% off, mostly too low, and misses). The 14 free-energy barriers to a layer's decomposition on metals were 51% off, mostly too high, which misses, and is no better than guessing one value for all (rev-vdW-DF2 was 50% off, and misses). The worst was four times too high, in a perfect layer that left its fragments no free site, and 3 more layers gave no value. The 10 chances that a precursor reacts at a collision were 4.2 decades off, too high in 8, which misses, and is no better than guessing one value for all (rev-vdW-DF2 was 4.0 decades off, too high in 8, and misses). About half of those references are our estimates from the dose that saturates a face, whereas the calculation is for its best site. The 12 chances that H₂ or CH₄ reacts at a collision with a metal were 1.6 decades off, too high in 12, which passes (rev-vdW-DF2 was 1.0 decades off, too high in 10, and passes). The 43 full layers' densities were 27% off, which misses. On metals the outcome was right for 42 of 43 molecules that react on heating, and 18 of 27 that leave whole, which misses. Another 5 of its slowest cases hadn't ended. No rate was checked for a precursor of Mo, Ru or Hf, on a native oxide, or for any precursor on a layer. The SiO₂ slab isn't in its lowest form. The values here count from the slab as it was prepared, unless they say otherwise.", "definitions": "Energies are electronic ones, in eV, with no zero-point term. A binding energy, a top and a reaction energy count from the surface and the molecule apart, and are negative where they lie lower. A reaction's top is its highest saddle, or what stands in for one, and its products may lie higher still. Its barrier is that top above the whole molecule's bound state, as it's given. No barrier was searched between that state and the gas or a path's start, so the desorption barrier is taken as the binding's size. A reaction's values are those of the site where its path was followed, and its product may lie lower at another. A table of the fastest reaction's rates takes each method's own fastest at each temperature. But on a layer each reaction's way in from the gas was followed too, and gives the top where it's the harder step. A layer's loss counts from the intact layer, with any co-reactant apart. It's that of one of the better-held molecules, so a weaker one may go sooner, and the last ones later. A method that has no value for it is given r²SCAN+rVV10's in the fates. Those and the uptakes are a freshly dosed layer's, before any co-reactant. A star marks what is bound to the surface, and ·H a molecule or ligand that has taken up a hydrogen.", "rates": {"about": "Rates are by transition-state theory, from each named method's energies on r²SCAN+rVV10's structures, with a value for each temperature. The spread is the range of the methods' logarithms. rev-vdW-DF2 and optB88-vdW are close kin, so their agreement shows little. Gases are ideal, with their translation, rigid rotation, symmetry number and spin. Calculated vibrations are r²SCAN+rVV10's harmonic ones, of the whole molecule and of the surface's light atoms that it engages. A small imaginary one counts as real, and any under 50 cm⁻¹ is raised to that. Vibrations from the clean face are r²SCAN+rVV10's harmonic ones for the same sort of state without the inhibitor, so they leave out any entropy that crowding takes. Estimated vibrations come from a rule of ours, which turns a gas's rigid motions into soft vibrations and is fitted to calculated ones, so their prefactors are only typical ones. On 919 calculated states, most of them outside that fit, it misses the free energy's thermal part by 12% on average (about 13-fold in a rate at 280 °C), and by far more with bulky ligands, so it's shifted to match a like calculated state where there is one. Every site is taken to cover 0.2 nm², to match the calculated one, to ignore its neighbours and to trap each molecule that strikes it while it's empty. Desorption follows from that by detailed balance. “At once” marks a constant over kT/h, about 10¹³ s⁻¹, where this theory fails and no spread is given. A reaction's rate is how fast an unreacted site is converted for good, if that were its only reaction. A product can fall back until its by-product leaves, or until a further step uses it up, which is assumed to take a second. Only the time that a site spends unreacted is counted, so a rate can exceed that step's. A reaction with no barrier, whose product lies below the bound molecule, is taken straight from the gas, with no wait as that molecule, so its rate is an upper limit. A layer's group that leaves as a molecule counts as lost only once it's in the gas. An H atom that splits off an arriving molecule on a metal is assumed not to return. The rate includes the wait for a molecule, so it can't exceed the collisions, and methods that all reach that limit may still differ on the barrier. Tunnelling, other conformers and a weakly bound molecule's free gliding are left out, so the spread isn't the whole error. These are single steps on an ideal face, and not rates of growth.", "celsius": [150, 250, 350], "pressures_Pa": {"precursor": 10, "inhibitor": 100, "co-reactant": 100}}, "surfaces": {"Ru(0001)": {"is": "bare Ru(0001)", "work_function_eV": {"r²SCAN+rVV10": 5.15}}, "SiO₂": {"is": "amorphous SiO₂ with 4.1 OH per nm²", "note": "This is one patch of 1.5 nm² of one glass, whose sites differ from each other and from other patches'. It has strained small rings, and hollows about 5 Å deep.", "slab's_band_edges_from_the_vacuum_eV": {"r²SCAN+rVV10": {"highest_filled": -8.15, "lowest_empty": -1.93}, "HSE06-D3(BJ)": {"highest_filled": -9.09, "lowest_empty": -1.75}}}}, "precursor_on_the_clean_surfaces": {"Ru(0001)": {"cell": "1.01 nm², 64 atoms before the gas, 3×3 k-points and 510 eV", "whole_molecule": {"held_by": "3 bonds between its Al and the face's Ru and 1 bond between its H and the face's Ru", "shortest_distances_Å": {"its Al to the face's Ru": 2.47, "its H to the face's Ru": 1.71}, "its_most_stretched_bond": "Al–H, by 15%", "bader_charge_of_the_bound_molecule_e": 0.43, "binding_energy_eV": {"r²SCAN+rVV10": -2.99, "rev-vdW-DF2": -2.5, "optB88-vdW": -2.35, "spread": "0.64 eV (21%)"}, "vibrations": "calculated", "desorption": {"log10_prefactor_per_second_at_250_C": 18.8, "log10_rate_constant_per_second": {"r²SCAN+rVV10": [-16.2, -9.5, -5.0], "rev-vdW-DF2": [-10.3, -4.7, -1.0], "optB88-vdW": [-8.6, -3.4, 0.2], "spread": [7.6, 6.1, 5.2]}}}, "fastest_reaction_by_r²SCAN+rVV10_at_250_C": {"equation": "AlHMe₂ → AlHMe* + Me*", "doubts": ["Some of these results are doubtful; see the notes after them."], "sort": "scission of its Al–Me bond", "bader_charge_of_the_gas's_atoms_at_its_end_e": 0.55, "reaction_energy_eV": {"r²SCAN+rVV10": -3.74, "rev-vdW-DF2": -3.33, "optB88-vdW": -3.1, "spread": "0.64 eV (17%)"}, "vibrations": "calculated", "notes_on_the_results": {"doubts": ["No barrier was found on the path to its product, so its rate is an upper limit.", "Its reaction energy is that of a lower form of the product, to which no way was calculated."]}}, "other_reactions": [{"equation": "AlHMe₂ → AlCH₄* + CH₂* + H*, in which further bonds part too", "r²SCAN+rVV10": {"reaction_energy_eV": -3.99}, "notes_on_the_results": {"doubts": ["No path was found.", "Bonds other than its own changed too, and the energies include that."]}}, {"equation": "AlHMe₂ → AlCH₃* + H* + CH₃*, in which further bonds part too", "doubts": ["Some of these results are doubtful; see the notes after them."], "r²SCAN+rVV10": {"reaction_energy_eV": -3.79}, "notes_on_the_results": {"doubts": ["No path was found.", "Bonds other than its own changed too, and the energies include that.", "Its reaction energy is that of a lower form of the product, to which no way was calculated."]}}]}, "SiO₂": {"cell": "1.45 nm², 101 atoms before the gas, 1×1 k-points and 540 eV", "doubts": ["Some of these results are doubtful; see the notes after them."], "whole_molecule": {"held_by": "1 bond between its Al and the face's O and 2 dihydrogen bonds between its H and the face's H", "shortest_distances_Å": {"its Al to the face's O": 1.94, "its H to the face's H": 1.74}, "its_most_stretched_bond": "Al–H, by 4%", "bader_charge_of_the_bound_molecule_e": 0.09, "binding_energy_eV": {"r²SCAN+rVV10": -1.38, "rev-vdW-DF2": -1.2, "optB88-vdW": -1.3, "HSE06-D3(BJ)": -1.37, "ωB97M-V": -1.26, "spread": "0.18 eV (13%)"}, "vibrations": "calculated", "desorption": {"log10_prefactor_per_second_at_250_C": 18.2, "log10_rate_constant_per_second": {"r²SCAN+rVV10": [2.8, 5.7, 7.7], "rev-vdW-DF2": [4.9, 7.5, 9.2], "optB88-vdW": [3.8, 6.5, 8.4], "HSE06-D3(BJ)": [3.0, 5.9, 7.9], "ωB97M-V": [4.2, 6.9, 8.7], "spread": [2.1, 1.8, 1.5]}}}, "fastest_reaction_by_r²SCAN+rVV10_at_250_C": {"equation": "O–H* + AlHMe₂ → O–AlHMe* + CH₄", "sort": "exchange of its Me with the face's O–H", "lengths_at_its_top_Å": {"O–H, parting": 1.11, "Al–C, parting": 2.05, "H–C, forming": 1.56, "Al–O, forming": 1.82}, "reaction_energy_with_the_by_product_in_the_gas_eV": {"r²SCAN+rVV10": -2.87, "rev-vdW-DF2": -2.67, "optB88-vdW": -2.78, "HSE06-D3(BJ)": -2.78, "ωB97M-V": -2.77, "spread": "0.20 eV (7%)"}, "desorption_barrier_of_the_by_product_eV": "The products lie under 0.1 eV higher apart than where the path ended, which may be a strained state.", "vibrations": "calculated", "log10_prefactor_per_second_at_250_C": 12.4}, "other_reactions": [{"equation": "AlHMe₂ → AlC₂H₆* + H*", "r²SCAN+rVV10": {"reaction_energy_eV": -2.22}}, {"equation": "O–H* + AlHMe₂ → O–AlMe₂* + H₂", "notes_on_the_results": {"doubts": ["No path was found."]}}], "notes_on_the_results": {"doubts": ["No result was reached for exchange of its H with the face's O–H, which might be fast."]}}}, "inhibitor_on_the_clean_surfaces": {"Ru(0001)": {"cell": "1.01 nm², 64 atoms before the gas, 3×3 k-points and 510 eV", "whole_molecule": {"held_by": "1 bond between its N and the face's Ru", "shortest_distances_Å": {"its N to the face's Ru": 2.35}, "its_most_stretched_bond": "Si–N, by 5%", "bader_charge_of_the_bound_molecule_e": 0.03, "binding_energy_eV": {"r²SCAN+rVV10": -1.45, "rev-vdW-DF2": -1.1, "optB88-vdW": -1.15, "spread": "0.35 eV (24%)"}, "vibrations": "calculated", "desorption": {"log10_prefactor_per_second_at_250_C": 18.7, "log10_rate_constant_per_second": {"r²SCAN+rVV10": [1.7, 5.0, 7.2], "rev-vdW-DF2": [5.9, 8.4, 10.0], "optB88-vdW": [5.3, 7.9, 9.6], "spread": [4.2, 3.4, 2.8]}}}, "fastest_reaction_by_r²SCAN+rVV10_at_250_C": {"equation": "SiMe₃(NMe₂) → C₅H₁₄NSi* + H*, by C–H scission", "doubts": ["Some of these results are doubtful; see the notes after them."], "sort": "scission of one of its C–H bonds", "lengths_at_its_top_Å": {"C–H, parting": 1.45}, "bader_charge_of_the_gas's_atoms_at_its_end_e": -0.6, "reaction_energy_eV": {"r²SCAN+rVV10": -2.25, "rev-vdW-DF2": -1.81, "optB88-vdW": -1.68, "spread": "0.57 eV (25%)"}, "vibrations": "calculated", "log10_prefactor_per_second_at_250_C": 12.0, "notes_on_the_results": {"doubts": ["Its reaction energy is that of a lower form of the product, to which no way was calculated."]}}, "other_reactions": [{"equation": "SiMe₃(NMe₂) → SiMe₃* + NMe₂*", "doubts": ["Some of these results are doubtful; see the notes after them."], "r²SCAN+rVV10": {"reaction_energy_eV": -2.14}, "notes_on_the_results": {"doubts": ["No path was found.", "On its path the molecule comes near its periodic image, so the values include that contact.", "Its reaction energy is that of a lower form of the product, to which no way was calculated."]}}]}, "SiO₂": {"cell": "1.45 nm², 101 atoms before the gas, 1×1 k-points and 540 eV", "whole_molecule": {"held_by": "1 hydrogen bond between its N and the face's H", "shortest_distances_Å": {"its N to the face's H": 1.61}, "its_most_stretched_bond": "Si–N, by 3%", "bader_charge_of_the_bound_molecule_e": 0.12, "binding_energy_eV": {"r²SCAN+rVV10": -1.08, "rev-vdW-DF2": -1.06, "optB88-vdW": -1.3, "HSE06-D3(BJ)": -1.18, "ωB97M-V": -1.06, "spread": "0.24 eV (22%)"}, "vibrations": "calculated", "desorption": {"log10_prefactor_per_second_at_250_C": 18.4, "log10_rate_constant_per_second": {"r²SCAN+rVV10": [6.5, 8.8, 10.3], "rev-vdW-DF2": [6.8, 9.0, 10.5], "optB88-vdW": [4.0, 6.7, 8.6], "HSE06-D3(BJ)": [5.4, 7.9, 9.6], "ωB97M-V": [6.9, 9.1, 10.6], "spread": [2.9, 2.4, 2.0]}}}, "fastest_reaction_by_r²SCAN+rVV10_at_250_C": {"equation": "O–H* + SiMe₃(NMe₂) → O–SiMe₃* + HNMe₂", "doubts": ["Some of these results are doubtful; see the notes after them."], "sort": "exchange of its NMe₂ with the face's O–H", "lengths_at_its_top_Å": {"O–H, parting": 2.16, "H–N, forming": 1.02, "Si–O, forming": 1.93}, "reaction_energy_with_the_by_product_in_the_gas_eV": {"r²SCAN+rVV10": -0.99, "rev-vdW-DF2": -0.92, "optB88-vdW": -1.02, "HSE06-D3(BJ)": -1.01, "ωB97M-V": -1.0, "spread": "0.10 eV (10%)"}, "desorption_barrier_of_the_by_product_eV": {"r²SCAN+rVV10": 0.51, "rev-vdW-DF2": 0.47, "optB88-vdW": 0.66, "HSE06-D3(BJ)": 0.54, "ωB97M-V": 0.54, "spread": "0.19 eV (37%)"}, "vibrations": "calculated", "log10_prefactor_per_second_at_250_C": 12.1, "notes_on_the_results": {"doubts": ["An approximate top stands in for its transition state, so its rate is rough.", "Its top is a saddle that a separate search of ours found, and wasn't converged again here."]}}}}, "inhibitor_layers": {"Ru(0001)": {"form": "a layer of SiC₅H₁₄N from SiMe₃(NMe₂), held by C–Ru and N–Ru bonds (SiMe₃(NMe₂) → SiC₅H₁₄N* + ½ H₂)", "molecules_in_the_cell": 3, "molecules_per_nm2": 1.9, "height_Å": 5.4, "bonds_to_the_face": {"C–Ru": {"for_each_molecule": 3.0, "mean_Å": 2.33}, "N–Ru": {"for_each_molecule": 1.0, "mean_Å": 2.34}}, "share_of_the_face_hidden_from_above": 0.8, "widest_opening_from_above_Å": 1.8, "widest_opening_with_one_missing_Å": 7.6, "energy_of_adding_the_first_eV": {"r²SCAN+rVV10": -1.65, "rev-vdW-DF2": -1.35, "optB88-vdW": -1.29, "spread": "0.36 eV (22%)"}, "loss_by_heat": {"equation": "C₅H₁₄NSi* → CH₂* + C₄H₁₂NSi*", "doubts": ["Only the scission of one of each molecule's Si–C bonds was searched. Its other bonds may part far sooner.", "Some of these results are doubtful; see the notes after them."], "reaction_energy_eV": {"r²SCAN+rVV10": -0.73, "rev-vdW-DF2": -0.68, "optB88-vdW": -0.59, "spread": "0.14 eV (19%)"}, "vibrations": "calculated and estimated", "log10_rate_of_crossing_its_top_per_molecule_per_second": {"r²SCAN+rVV10": [10.1, 10.6, 11.0], "rev-vdW-DF2": [10.3, 10.8, 11.1], "optB88-vdW": [9.4, 10.1, 10.5], "spread": [0.9, 0.7, 0.6]}, "notes_on_the_results": {"doubts": ["By r²SCAN+rVV10 at 250 °C its product mostly falls back, so its rate of crossing is an upper limit on its decomposing by this path.", "Another proposed path, which might be lower, came to nothing in DFT.", "In C₅H₁₄NSi* → CH₂* + C₄H₁₂NSi* nothing was followed to the gas. Its products were reached by no joined path, and may still lie far above their lowest places. So the molecule may decompose nearly as fast as it crosses that top.", "Its reaction energy is that of a lower form of the product, to which no way was calculated."]}}, "loss_by_H₂": {"equation": "C₅H₁₄NSi* + H₂ → SiMe₃(NMe₂) + H*", "doubts": ["Some of these results are doubtful; see the notes after them."], "reaction_energy_with_the_by_product_in_the_gas_eV": {"r²SCAN+rVV10": 0.61, "rev-vdW-DF2": 0.45, "optB88-vdW": 0.54, "spread": "0.16 eV (26%)"}, "vibrations": "calculated", "log10_rate_per_molecule_per_second": {"r²SCAN+rVV10": [-1.6, 2.5, 4.5], "rev-vdW-DF2": [1.6, 3.6, 3.9], "optB88-vdW": [2.0, 3.4, 3.5], "spread": [3.6, 1.1, 1.0]}, "notes_on_the_results": {"doubts": ["Its path passes through a minimum at -1.14 eV in r²SCAN+rVV10, and its rate includes the wait there, with another state's vibrations standing in for that minimum's.", "This is of H₂'s binding. The face has rearranged under the bound molecule, in that 2 of its Ru–C and 1 of its Ru–H bonds parted. The binding includes that, and no barrier to it was searched for.", "This is of H₂'s binding. The bound molecule has a bond far longer than in the gas (H–H, by 31%), so it's only loosely called whole.", "The layer is crowded, in that its weakest molecule gains 0.4 eV less than a lone one in r²SCAN+rVV10. Any one molecule's loss can relieve that, so a fast loss may only thin the layer."]}}}, "SiO₂": {"form": "a layer of SiC₃H₉ from SiMe₃(NMe₂), held by Si–O bonds, in place of some of the face's H (SiMe₃(NMe₂) + H* → SiC₃H₉* + C₂H₇N)", "molecules_in_the_cell": 4, "molecules_per_nm2": 2.8, "height_Å": 3.1, "bonds_to_the_face": {"Si–O": {"for_each_molecule": 1.0, "mean_Å": 1.67}}, "share_of_the_face_hidden_from_above": 0.79, "widest_opening_from_above_Å": 3.2, "widest_opening_with_one_missing_Å": 5.1, "face's_protons_left_in_the_cell": {"O–H": 2}, "energy_of_adding_the_first_eV": {"r²SCAN+rVV10": -1.06, "rev-vdW-DF2": -0.97, "optB88-vdW": -1.11, "HSE06-D3(BJ)": -1.12, "ωB97M-V": -1.06, "spread": "0.15 eV (14%)"}, "loss_by_heat": {"equation": "C₃H₉OSi* + H* → C₃H₁₀OSi", "doubts": ["Some of these results are doubtful; see the notes after them."], "reaction_energy_with_the_by_product_in_the_gas_eV": {"r²SCAN+rVV10": 2.16, "rev-vdW-DF2": 1.95, "optB88-vdW": 2.21, "HSE06-D3(BJ)": 2.31, "ωB97M-V": 2.17, "spread": "0.36 eV (17%)"}, "vibrations": "calculated and estimated", "log10_rate_per_molecule_per_second": {"r²SCAN+rVV10": [-5.6, -1.4, 1.1], "rev-vdW-DF2": [-3.7, -0.4, 1.9], "optB88-vdW": [-6.0, -1.5, 1.2], "HSE06-D3(BJ)": [-7.2, -2.5, 0.2], "ωB97M-V": [-5.7, -1.7, 0.8], "spread": [3.5, 2.1, 1.7]}, "notes_on_the_results": {"doubts": ["Its top has no imaginary vibration among the atoms that were moved, so it's very flat, or needs more of the face to move.", "A path with a saddle 0.28 eV lower was passed over, for its poorer product or its other stages.", "The step C₃H₉OSi* + H* → C₃H₁₀OSi uses up a cell's 2 remaining acidic H, so by itself it can take at most 2 of its 4 molecules, and only thins the layer.", "The layer is crowded, in that its weakest molecule gains 0.4 eV less than a lone one in r²SCAN+rVV10. Any one molecule's loss can relieve that, so a fast loss may only thin the layer."]}}, "loss_by_H₂": {"equation": "C₃H₉Si* + H₂ → C₃H₁₀Si + H*", "doubts": ["Some of these results are doubtful; see the notes after them."], "reaction_energy_with_the_by_product_in_the_gas_eV": {"rev-vdW-DF2": 1.13, "optB88-vdW": 1.4, "HSE06-D3(BJ)": 1.21, "ωB97M-V": 1.29}, "vibrations": "calculated", "log10_rate_per_molecule_per_second": {"rev-vdW-DF2": [-24.9, -19.4, -15.7], "optB88-vdW": [-25.6, -20.0, -16.1], "HSE06-D3(BJ)": [-25.7, -16.2], "ωB97M-V": [-27.4, -21.4, -17.4]}, "notes_on_the_results": {"doubts": ["The layer is crowded, in that its weakest molecule gains 0.4 eV less than a lone one in r²SCAN+rVV10. Any one molecule's loss can relieve that, so a fast loss may only thin the layer."]}}}}, "precursor_on_a_full_layer": {"Ru(0001)": {"note": "These take the layer as given, though r²SCAN+rVV10 doesn't show it to stay at 150 or 250 or 350 °C.", "cell": "1.57 nm², with 163 atoms in the slab and its layer, 2×2 k-points and a cutoff of 510 eV", "doubts": ["Some of these results are doubtful; see the notes after them."], "not_searched": ["The clean face's reaction AlHMe₂ → AlCH₃* + H* + CH₃*, in which further bonds part too wasn't searched here.", "The clean face's reaction AlHMe₂ → AlCH₄* + CH₂* + H*, in which further bonds part too wasn't searched here."], "whole_molecule": {"held_by": "bonding of its Al to an inhibitor's N", "shortest_distances_Å": {"its Al to an inhibitor's N": 2.09}, "height_of_its_Al_above_the_undisturbed_layer's_highest_heavy_atom_Å": 1.3, "bader_charge_of_the_bound_molecule_e": 0.0, "binding_energy_eV": {"r²SCAN+rVV10": -0.83, "rev-vdW-DF2": -0.7, "optB88-vdW": -0.87, "spread": "0.17 eV (20%)"}, "vibrations": "estimated", "desorption": {"log10_prefactor_per_second_at_250_C": 18.0, "log10_rate_constant_per_second": {"r²SCAN+rVV10": [8.6, 10.4, 11.6], "rev-vdW-DF2": [10.1, 11.7, 12.7], "optB88-vdW": [8.1, 10.0, 11.2], "spread": [2.0, 1.7, 1.5]}}}, "other_reactions": [{"equation": "[C₅H₁₄NSi]* + AlHMe₂ → Me* + [C₅H₁₄NSi]AlHMe*, where the inhibitor's group is in square brackets, and the product has changes beyond this equation (1 of the inhibitors' Si–C bonds parted and 1 Al–C bond formed with an inhibitor's C)", "doubts": ["Some of these results are doubtful; see the notes after them."], "r²SCAN+rVV10": {"reaction_energy_eV": -1.01}, "notes_on_the_results": {"doubts": ["Its saddle wasn't followed down to the reactants and the products.", "Other bonds changed too, or an inhibitor was pushed up, and the energies include that."]}}], "notes_on_the_results": {"doubts": ["The search moved inhibitors by up to 1.9 Å across the face, and the energies include that. No barrier to those moves was calculated, so the layer may block more than this shows."]}}, "SiO₂": {"note": "These take the layer as given, though r²SCAN+rVV10 doesn't show it to stay at 350 °C.", "cell": "1.45 nm², with 149 atoms in the slab and its layer, 1×1 k-points and a cutoff of 540 eV", "not_searched": ["The clean face's reaction O–H* + AlHMe₂ → O–AlMe₂* + H₂ wasn't searched here."], "whole_molecule": {"held_by": "bonding of its Al to the face's O", "shortest_distances_Å": {"its Al to the face's O": 2.04}, "height_of_its_Al_above_the_undisturbed_layer's_highest_heavy_atom_Å": -2.0, "bader_charge_of_the_bound_molecule_e": 0.08, "binding_energy_eV": {"r²SCAN+rVV10": -0.81, "rev-vdW-DF2": -0.52, "optB88-vdW": -0.79, "HSE06-D3(BJ)": -0.71, "ωB97M-V": -0.92, "spread": "0.40 eV (49%)"}, "vibrations": "estimated", "desorption": {"log10_prefactor_per_second_at_250_C": 19.6, "log10_rate_constant_per_second": {"r²SCAN+rVV10": [10.4, 12.2, "at once"], "rev-vdW-DF2": ["at once", "at once", "at once"], "optB88-vdW": [10.6, 12.4, "at once"], "HSE06-D3(BJ)": [11.6, "at once", "at once"], "ωB97M-V": [9.0, 11.1, 12.4]}}}, "fastest_reaction_by_r²SCAN+rVV10_at_250_C": {"equation": "O–H* + AlHMe₂ → O–AlHMe* + CH₄", "doubts": ["Some of these results are doubtful; see the notes after them."], "sort": "exchange of its Me with the face's O–H", "lengths_at_its_top_Å": {"O–H, parting": 1.19, "Al–C, parting": 2.04, "H–C, forming": 1.46, "Al–O, forming": 2.83}, "reaction_energy_with_the_by_product_in_the_gas_eV": {"r²SCAN+rVV10": -2.06, "rev-vdW-DF2": -1.85, "optB88-vdW": -2.04, "HSE06-D3(BJ)": -1.97, "ωB97M-V": -2.12, "spread": "0.27 eV (13%)"}, "desorption_barrier_of_the_by_product_eV": "The products lie under 0.1 eV higher apart than where the path ended, which may be a strained state.", "vibrations": "calculated and from the clean face and estimated", "log10_prefactor_per_second_at_250_C": 13.2, "notes_on_the_results": {"doubts": ["Other bonds changed too, or an inhibitor was pushed up, and the energies include that."]}}, "other_reactions": [{"equation": "AlHMe₂ → AlC₂H₆* + H*", "r²SCAN+rVV10": {"reaction_energy_eV": -2.25}}, {"equation": "O–[C₃H₉Si]* + AlHMe₂ → O–AlHMe* + [C₃H₉Si]Me, where the inhibitor's group is in square brackets", "r²SCAN+rVV10": {"reaction_energy_with_the_by_product_in_the_gas_eV": -1.18}}]}}, "precursor_on_a_layer_with_one_molecule_missing": {"Ru(0001)": {"note": "These take the layer as given, though r²SCAN+rVV10 doesn't show it to stay at 150 or 250 or 350 °C.", "cell": "1.57 nm², with 142 atoms in the slab and its layer, 2×2 k-points and a cutoff of 510 eV", "not_searched": ["No further reaction was searched, since in the learned potential the precursor reacts freely with the face itself."], "whole_molecule": {"held_by": "bonding of its Al to the face's Ru, bonding of its H to the face's Ru and bonding of its C to the face's Ru", "shortest_distances_Å": {"its Al to the face's Ru": 2.51}, "height_of_its_Al_above_the_undisturbed_layer's_highest_heavy_atom_Å": -2.6, "bader_charge_of_the_bound_molecule_e": 0.49, "binding_energy_eV": {"r²SCAN+rVV10": -3.03, "rev-vdW-DF2": -2.62, "optB88-vdW": -2.61, "spread": "0.42 eV (14%)"}, "vibrations": "estimated", "desorption": {"log10_prefactor_per_second_at_250_C": 18.0, "log10_rate_constant_per_second": {"r²SCAN+rVV10": [-17.7, -10.8, -6.2], "rev-vdW-DF2": [-12.7, -6.8, -2.9], "optB88-vdW": [-12.6, -6.8, -2.8], "spread": [5.1, 4.0, 3.4]}}}}, "SiO₂": {"note": "These take the layer as given, though r²SCAN+rVV10 doesn't show it to stay at 350 °C.", "cell": "1.45 nm², with 137 atoms in the slab and its layer, 1×1 k-points and a cutoff of 540 eV", "not_searched": ["The clean face's reaction O–H* + AlHMe₂ → O–AlMe₂* + H₂ wasn't searched here."], "whole_molecule": {"held_by": "bonding of its Al to the face's O", "shortest_distances_Å": {"its Al to the face's O": 2.0}, "height_of_its_Al_above_the_undisturbed_layer's_highest_heavy_atom_Å": -0.3, "bader_charge_of_the_bound_molecule_e": 0.02, "binding_energy_eV": {"r²SCAN+rVV10": -0.99, "rev-vdW-DF2": -0.83, "optB88-vdW": -1.0, "HSE06-D3(BJ)": -0.98, "ωB97M-V": -0.98, "spread": "0.17 eV (17%)"}, "vibrations": "estimated", "desorption": {"log10_prefactor_per_second_at_250_C": 18.9, "log10_rate_constant_per_second": {"r²SCAN+rVV10": [7.7, 9.9, 11.3], "rev-vdW-DF2": [9.7, 11.4, 12.6], "optB88-vdW": [7.6, 9.8, 11.2], "HSE06-D3(BJ)": [7.8, 10.0, 11.4], "ωB97M-V": [7.8, 10.0, 11.4], "spread": [2.1, 1.6, 1.4]}}}, "fastest_reaction_by_r²SCAN+rVV10_at_250_C": {"equation": "O–H* + AlHMe₂ → O–AlHMe* + CH₄", "sort": "exchange of its Me with the face's O–H", "lengths_at_its_top_Å": {"O–H, parting": 1.09, "Al–C, parting": 2.12, "H–C, forming": 1.6, "Al–O, forming": 1.96}, "reaction_energy_with_the_by_product_in_the_gas_eV": {"r²SCAN+rVV10": -2.48, "rev-vdW-DF2": -2.26, "optB88-vdW": -2.43, "HSE06-D3(BJ)": -2.36, "ωB97M-V": -2.45, "spread": "0.22 eV (9%)"}, "desorption_barrier_of_the_by_product_eV": {"r²SCAN+rVV10": 0.19, "rev-vdW-DF2": 0.18, "optB88-vdW": 0.27, "HSE06-D3(BJ)": 0.21, "ωB97M-V": 0.21, "spread": "0.09 eV (47%)"}, "vibrations": "calculated and from the clean face and estimated", "log10_prefactor_per_second_at_250_C": 13.2}, "other_reactions": [{"equation": "AlHMe₂ → AlC₂H₆* + H*", "doubts": ["Some of these results are doubtful; see the notes after them."], "r²SCAN+rVV10": {"reaction_energy_eV": -1.38}, "notes_on_the_results": {"doubts": ["At 250 °C its product mostly falls back.", "Other bonds changed too, or an inhibitor was pushed up, and the energies include that."]}}, {"equation": "O–[C₃H₉Si]* + AlHMe₂ → O–AlHMe* + [C₃H₉Si]Me, where the inhibitor's group is in square brackets", "r²SCAN+rVV10": {"reaction_energy_with_the_by_product_in_the_gas_eV": -0.52}}]}}, "comparison": {"about": "These are calculated steps on ideal slabs, and no forecast of whether or where a film grows, even where the methods agree. A rule that we built on such steps called 22 of 50 published cases of selective deposition rightly (44%), where always saying “no selectivity” gets 25. What follows comes from the same states as the rates above. The precursor's uptake is how often an empty site gains it for at least a second. Where the bound molecule stays that long, every collision is assumed to count, less any that a calculated saddle before that state turns back. Otherwise it's the collisions times the chance of its likeliest reaction that leaves its central atom there. It has a range where a product can fall back or carry that atom off, or where the whole molecule, if it ignored its neighbours, would fill most sites but leaves within a second, as the further step that uses that state up takes a second or no time. Where r²SCAN+rVV10 has a by-product leave within that second, its calculated exit is the further step, and gives no range. By our own criterion the inhibitor stays where a lone molecule takes the layer's form within 100 s at 100 Pa, and then can't return to the gas within a second. A form that loses an H to a metal, or an acidic one to a bare metallic nitride's N or a metal's adsorbed O (whose hop to the metal is assumed), stays instead unless it's over 0.2 eV uphill in free energy, with that H adsorbed or gone as H₂ at 0.1 Pa, and always where we lack the H's energy. The layer is then taken to be complete, unless heat removes one of its molecules, or takes one over the top of a scission on a metal (other than a β hydrogen's), within a second, which may only thin it, and the precursor then has no rate. Nor has it where a form that wouldn't last crosses such a top, or loses one of two fragments other than H, sooner than it returns to the gas. Otherwise, where no form stays the surface is taken to be clean, though a few molecules may still break there, and where only another form does, whose layer wasn't calculated, the precursor has no rate. A layer is full by our own cut-off on what a further molecule gains, and a missing molecule's site is as it was before the inhibitor came. Further bonds, cross-links and reactions of a molecule's leftover ligands are left out, and only a few sorts of loss were searched. A form that has given off a by-product is assumed not to return, though on a hydroxylated oxide it might, by taking a neighbouring OH's proton.", "the_inhibitor's_fate": {"Ru(0001)": {"note": "These leave out a possible way of decomposing, which wasn't searched.", "r²SCAN+rVV10": ["thins or decomposes", "thins or decomposes", "thins or decomposes"], "rev-vdW-DF2": ["thins or decomposes", "thins or decomposes", "thins or decomposes"], "optB88-vdW": ["thins or decomposes", "thins or decomposes", "thins or decomposes"]}, "SiO₂": {"r²SCAN+rVV10": ["stays", "stays", "is thinned by heat"], "rev-vdW-DF2": ["stays", "stays", "is thinned by heat"], "optB88-vdW": ["stays", "stays", "is thinned by heat"], "HSE06-D3(BJ)": ["stays", "stays", "is thinned by heat"], "ωB97M-V": ["stays", "stays", "is thinned by heat"]}}, "log10_of_the_precursor's_uptake_on_Ru(0001)_over_that_on_SiO₂": {"without the inhibitor": {"r²SCAN+rVV10": [0.0, 0.0, 0.0], "rev-vdW-DF2": [0.0, 0.0, 0.0], "optB88-vdW": [0.0, 0.0, 0.0], "spread": [0.0, 0.0, 0.0]}}, "at_250_C": {"the inhibitor": "By r²SCAN+rVV10, on Ru(0001) the inhibitor thins or decomposes, and on SiO₂ it stays. On Ru(0001) heat breaks up a better-held molecule of the layer in very roughly 10^-11 s (C₅H₁₄NSi* → CH₂* + C₄H₁₂NSi*, -0.7 eV), though its fragments may rejoin. What that leaves can differ from the calculated gap. On Ru(0001) H₂ removes a better-held molecule of the layer in about 10^-3 s (C₅H₁₄NSi* + H₂ → SiMe₃(NMe₂) + H*, +0.6 eV), which may only thin it, as it's crowded. What that leaves can differ from the calculated gap. On SiO₂ the inhibitor's own barrier is rough, as its top is no saddle. On SiO₂ heat removes a better-held molecule of the layer in very roughly 10^1 s (C₃H₉OSi* + H* → C₃H₁₀OSi, +2.2 eV), but that uses up the acidic H, and so only thins it. What that leaves can differ from the calculated gap. On SiO₂ one more molecule would still lower the free energy, by about 0.5 eV. On SiO₂ our full layer is denser than most measured trimethylsilyl layers on silica, so a real one may block far less.", "without the inhibitor": "By r²SCAN+rVV10, on Ru(0001) the precursor binds by 3.0 eV and stays, and is assumed to be taken up at every collision, which is an upper limit, as any barrier on its way in is left out. On SiO₂ the precursor is taken up by reacting (O–H* + AlHMe₂ → O–AlHMe* + CH₄), at about 10^4 s⁻¹. Its calculated uptake is within tenfold on the two by all 3 methods. It's over 1 s⁻¹ on both by all 3 methods."}}}